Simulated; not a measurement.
{"material": "amorphous Si₅₀Li₂₅Sr₂₅ oxide", "family": "silicate glasses and oxynitrides", "design": {"base": "Si", "second": "Sr", "second_percent": 25, "third": "Li", "third_percent": 25, "fourth": null, "fourth_percent": 0, "nitrogen": 0}, "nominal_atomic_percent": {"Li": 10.53, "O": 57.89, "Si": 21.05, "Sr": 10.53}, "method": "One cell of this glass, which learned potentials quenched from the melt and DFT then relaxed. One cell's values scatter about the glass's. Springs kept the hot anions from pairing. So fast a quench leaves more disorder than a real glass has, and the composition may really crystallise or unmix. VASP then calculated the cells in r²SCAN+rVV10 at one k-point, without spin. A learned potential proposes how the ions follow a strain or a field, and directions in which it slides are pinned. That can leave one cell's modulus a fifth too high. The moduli are Voigt's averages, an upper bound. Neighbours are counted within 1.32 times the cation's usual distance to its three nearest anions, and their means are over the cations. The mean bond length averages each kind of bond's median. The formation energy is from the elements' crystals and molecules, with no correction. The electrons' responses are plain r²SCAN's. The spectrum is of independent electrons on a finer mesh, with the empty bands raised by HSE06's shift. Tauc's line is fitted where α is 30,000 to 200,000 per cm, and no gap is given where it ends well below the cells' lowest transitions. The index is at 633 nm, from ε∞ in a finite field, with that spectrum's dispersion.", "check_against_measurements": {"summary": "Against measurements on dense films and bulk glasses of oxides and oxynitrides, this method's mean error, and its root-mean-square error in a change, were: density 1% low and 5% (45 cases); Young's modulus 18% low and 21% (29 cases); index 1% high and 3% (34 cases); dielectric constant κ 3% low and 37% (76 cases); Tauc gap 13% low and 23% (31 cases, and 1 with no value). Over amorphous materials of all sorts, they were 1% high and 2% for 50 bond lengths, and 1% high and 13% for 53 coordination numbers. No formation energy or thermal conductivity was compared.", "properties": {"density": {"bar": "met", "least_change_taken_as_resolved": "12%"}, "Young's modulus": {"bar": "missed, with an error in a change of 21% (23% among films), against a bar of 11% and 64% for predicting no change", "least_change_taken_as_resolved": "26%"}, "refractive index": {"bar": "missed, with an error in a change of 4.1% among films, against a bar of 3.5% and 19% for predicting no change", "least_change_taken_as_resolved": "7%"}, "dielectric constant κ": {"bar": "missed, with an error in a change of 37% (45% among films), against a bar of 15% and 90% for predicting no change", "least_change_taken_as_resolved": "45%"}, "Tauc gap": {"bar": "missed, with an error in a change of 23%, against a bar of 9% and 39% for predicting no change", "least_change_taken_as_resolved": "26%"}, "mean bond length": {"bar": "missed, with an error in a change of 2.7% among films, against a bar of 2% and 22% for predicting no change", "least_change_taken_as_resolved": "4%"}, "mean coordination number": {"bar": "missed, with an error in a change of 13% (15% among films), against a bar of 10% and 69% for predicting no change", "least_change_taken_as_resolved": "17%"}}}, "atoms_in_the_cell": {"Li": 10, "O": 58, "Si": 21, "Sr": 11}, "density_g_per_cm3": 3.127, "youngs_modulus_gpa": 63.899, "mean_coordination": 4.762, "mean_bond_length_angstrom": 2.075, "formation_energy_ev_per_atom": -3.015, "static_dielectric_constant": 7.848, "refractive_index": 1.598, "tauc_gap_ev": 6.296, "bulk_modulus_gpa": 48.052, "shear_modulus_gpa": 24.993, "electronic_dielectric_constant": 2.516, "hse06_gap_between_levels_at_gamma_ev": 5.836, "failures": [], "structure_from_the_learned_potential": {"cubic_cell_side_angstrom": 11.146, "positions_angstrom": {"Li": [[5.958, 1.049, 7.969], [0.411, 2.717, 0.546], [9.976, 10.135, 4.389], [8.314, 4.245, 5.784], [3.144, 5.863, 7.451], [8.485, 2.893, 1.117], [4.21, 5.291, 2.343], [6.136, 5.903, 1.007], [4.408, 5.677, 9.708], [0.904, 5.647, 10.198]], "O": [[0.564, 1.235, 2.095], [10.249, 5.845, 3.004], [2.964, 5.85, 4.069], [8.167, 5.041, 1.606], [7.518, 9.993, 2.673], [3.102, 4.305, 6.176], [8.538, 3.342, 10.442], [0.38, 10.356, 5.359], [7.555, 1.492, 8.896], [10.305, 3.572, 1.619], [1.623, 3.441, 4.108], [4.685, 4.821, 0.368], [5.066, 8.649, 0.086], [9.09, 0.592, 3.884], [7.026, 10.853, 6.771], [10.498, 0.268, 7.688], [0.865, 5.506, 5.674], [3.653, 1.744, 5.647], [10.006, 3.949, 6.704], [6.483, 4.309, 6.009], [2.696, 5.145, 9.163], [9.522, 10.968, 1.357], [2.354, 2.599, 8.056], [8.301, 3.785, 3.954], [0.799, 3.621, 9.996], [1.068, 7.858, 9.029], [3.063, 10.928, 0.781], [7.403, 1.396, 1.937], [0.646, 9.861, 0.991], [7.472, 9.698, 10.887], [0.051, 0.897, 10.68], [10.564, 6.208, 7.93], [4.749, 9.604, 6.803], [4.448, 2.4, 1.712], [2.186, 10.054, 3.187], [1.628, 10.031, 7.705], [4.853, 11.045, 9.089], [3.497, 8.796, 8.948], [10.322, 6.017, 0.334], [10.52, 8.822, 7.203], [6.908, 4.117, 8.679], [2.474, 7.615, 6.733], [4.873, 2.994, 7.626], [6.155, 8.684, 8.888], [5.688, 11.056, 4.471], [9.914, 8.303, 3.73], [7.813, 6.473, 3.746], [3.279, 2.793, 10.479], [4.975, 9.555, 2.462], [5.964, 4.678, 3.134], [6.298, 8.816, 4.841], [9.568, 8.081, 9.522], [7.102, 7.035, 10.888], [5.058, 5.747, 7.716], [5.903, 2.593, 10.668], [9.568, 6.297, 5.562], [5.058, 6.976, 2.236], [2.844, 8.316, 1.397]], "Si": [[7.534, 4.94, 3.14], [11.091, 0.25, 1.001], [2.208, 8.502, 8.007], [10.689, 7.783, 8.442], [2.297, 3.627, 9.417], [9.879, 5.096, 1.571], [2.131, 4.736, 4.874], [0.17, 10.295, 6.915], [5.808, 4.366, 7.463], [7.214, 2.828, 9.7], [3.45, 2.808, 6.79], [2.209, 9.84, 1.611], [6.526, 8.464, 10.501], [8.404, 0.277, 2.494], [6.162, 9.782, 3.505], [4.566, 3.23, 0.336], [5.967, 10.138, 5.876], [4.462, 8.248, 1.549], [10.603, 5.407, 6.467], [4.843, 9.578, 8.454], [9.406, 6.833, 4.026]], "Sr": [[8.612, 5.706, 9.688], [9.434, 8.451, 0.886], [5.574, 0.227, 0.46], [6.147, 2.415, 4.076], [2.701, 1.307, 3.333], [8.447, 10.334, 8.633], [1.421, 8.204, 4.527], [2.357, 0.368, 9.689], [10.245, 2.36, 8.76], [10.496, 2.601, 3.898], [5.275, 6.366, 4.951]]}}, "structure_relaxed_by_dft": {"cubic_cell_side_angstrom": 11.065, "positions_angstrom": {"Li": [[5.893, 1.087, 7.886], [0.458, 2.707, 0.571], [9.962, 10.108, 4.331], [8.222, 4.115, 5.776], [3.135, 5.818, 7.406], [8.439, 2.887, 1.164], [4.125, 5.278, 2.342], [6.109, 5.853, 1.025], [4.372, 5.725, 9.672], [0.917, 5.688, 10.166]], "O": [[0.568, 1.184, 2.123], [10.204, 5.845, 3.017], [2.927, 5.8, 4.007], [8.139, 5.031, 1.607], [7.436, 9.913, 2.61], [3.118, 4.273, 6.125], [8.492, 3.315, 10.411], [0.454, 10.368, 5.29], [7.497, 1.471, 8.856], [10.275, 3.555, 1.654], [1.649, 3.349, 4.094], [4.613, 4.809, 0.394], [5.042, 8.558, 0.034], [8.986, 0.589, 3.879], [6.92, 10.843, 6.687], [10.464, 0.245, 7.664], [0.853, 5.426, 5.616], [3.671, 1.686, 5.661], [9.922, 3.882, 6.65], [6.398, 4.273, 5.964], [2.679, 5.137, 9.107], [9.435, 10.903, 1.342], [2.301, 2.596, 8.005], [8.238, 3.753, 3.936], [0.757, 3.642, 9.944], [1.071, 7.803, 8.983], [3.014, 10.814, 0.733], [7.323, 1.413, 1.923], [0.597, 9.757, 0.939], [7.432, 9.647, 10.788], [0.064, 0.921, 10.607], [10.514, 6.136, 7.887], [4.669, 9.539, 6.726], [4.402, 2.363, 1.738], [2.155, 9.861, 3.122], [1.681, 9.948, 7.639], [4.804, 10.961, 9.019], [3.516, 8.654, 8.884], [10.305, 6.002, 0.347], [10.527, 8.729, 7.073], [6.896, 4.098, 8.628], [2.459, 7.51, 6.671], [4.828, 2.991, 7.646], [6.161, 8.621, 8.769], [5.572, 10.986, 4.375], [9.838, 8.297, 3.726], [7.745, 6.454, 3.736], [3.223, 2.774, 10.43], [4.884, 9.506, 2.382], [5.907, 4.665, 3.095], [6.227, 8.764, 4.786], [9.479, 8.046, 9.402], [7.091, 6.974, 10.812], [5.042, 5.753, 7.699], [5.841, 2.593, 10.607], [9.497, 6.282, 5.554], [5.029, 6.949, 2.245], [2.798, 8.191, 1.268]], "Si": [[7.479, 4.919, 3.131], [11.002, 0.247, 0.994], [2.22, 8.407, 7.948], [10.627, 7.726, 8.354], [2.256, 3.627, 9.37], [9.852, 5.082, 1.586], [2.127, 4.671, 4.831], [0.232, 10.231, 6.843], [5.768, 4.356, 7.441], [7.167, 2.809, 9.662], [3.435, 2.78, 6.773], [2.161, 9.704, 1.537], [6.511, 8.396, 10.392], [8.316, 0.283, 2.475], [6.074, 9.7, 3.429], [4.508, 3.214, 0.367], [5.869, 10.104, 5.795], [4.411, 8.173, 1.486], [10.518, 5.346, 6.424], [4.819, 9.495, 8.374], [9.329, 6.824, 4.023]], "Sr": [[8.602, 5.649, 9.63], [9.357, 8.397, 0.872], [5.523, 0.225, 0.431], [6.036, 2.414, 4.012], [2.683, 1.172, 3.375], [8.372, 10.267, 8.527], [1.387, 8.073, 4.487], [2.319, 0.383, 9.589], [10.164, 2.34, 8.722], [10.432, 2.561, 3.916], [5.209, 6.343, 4.938]]}}, "run_times": ["melt and quench on the learned potential PET-MAD-S 1.6 (with VASP's single points, to correct its pressure), 6 runs (98 to 101 atoms): 5,914 to 7,505 s each on 4 vCPUs (AMD EPYC).", "r²SCAN+rVV10 relaxation in VASP, 6 runs (98 to 101 atoms): 317 to 981 s each on 16 vCPUs (AMD EPYC, Intel Xeon).", "r²SCAN response to a field in VASP, 4 runs (98 to 101 atoms): 1,314 to 1,871 s each on 16 vCPUs (AMD EPYC).", "r²SCAN+rVV10 force constants in VASP, 4 runs (98 to 101 atoms): 363 to 696 s each on 16 vCPUs (AMD EPYC, Intel Xeon).", "r²SCAN+rVV10 elastic constants in VASP, 6 runs (98 to 101 atoms): 744 to 1,038 s each on 16 vCPUs (AMD EPYC, Intel Xeon).", "HSE06 levels in VASP, 4 runs (98 to 101 atoms): 117 to 241 s each on 16 vCPUs (AMD EPYC, Intel Xeon).", "r²SCAN optical spectrum in VASP, 4 runs (98 to 101 atoms): 406 to 715 s each on 16 vCPUs (AMD EPYC, Intel Xeon)."]}